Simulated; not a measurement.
{"formula": "C9H8INO2S", "space_group": "P-1", "property": "electric field gradients and quadrupole couplings", "method": {"name": "r²SCAN+rVV10", "program": "dft", "known_error": "In our tests on 74 crystals, 83 quadrupole couplings of various elements lay typically 10% from the measured ones, and within 25% four times in five, though small ones can be far off."}, "notes": ["The gradients are for atoms at rest. Vzz is the tensor's principal value of largest size. A coupling is the size of eQVzz/h, for the isotope's tabulated quadrupole moment Q (Stone, IAEA, INDC(NDS)-0833, 2021). A site's number counts its element's sites in the structure's order.", "Spin–orbit coupling is left out, which can move the gradients at and beside I. In our tests it moved some heavy elements' by next to nothing, and Bi's in Bi₂Se₃ by over half.", "Our tests had no ²H, and no ¹⁴N in a molecule. Where water or a CH₃, NH₃ or NH₄ group turns, a measured coupling is an average, and can be far smaller.", "The remaining notes are on the crystal's structure and ground state.", "In a crystal of molecules, the gap in r²SCAN+rVV10 was typically 35 to 45% narrower than by G₀W₀ in our tests."], "caution": "Some of these results are doubtful; see the notes after them.", "values": {"sites": {"C1": {"Vzz_1e21_V_per_m2": 0.66, "asymmetry": 0.04}, "C2": {"Vzz_1e21_V_per_m2": 5.17, "asymmetry": 0.08}, "C3": {"Vzz_1e21_V_per_m2": -3.51, "asymmetry": 0.05}, "C4": {"Vzz_1e21_V_per_m2": 0.94, "asymmetry": 1.0}, "C5": {"Vzz_1e21_V_per_m2": -2.91, "asymmetry": 0.95}, "C6": {"Vzz_1e21_V_per_m2": -1.43, "asymmetry": 0.5}, "C7": {"Vzz_1e21_V_per_m2": 1.4, "asymmetry": 0.36}, "C8": {"Vzz_1e21_V_per_m2": 2.85, "asymmetry": 0.28}, "C9": {"Vzz_1e21_V_per_m2": 1.9, "asymmetry": 0.6}, "H1": {"Vzz_1e21_V_per_m2": 2.74, "asymmetry": 0.06, "isotope": "2H", "quadrupole_coupling_size_MHz": 0.189, "highest_NQR_line_MHz": 0.145}, "H2": {"Vzz_1e21_V_per_m2": 2.82, "asymmetry": 0.03, "isotope": "2H", "quadrupole_coupling_size_MHz": 0.195, "highest_NQR_line_MHz": 0.148}, "H3": {"Vzz_1e21_V_per_m2": 2.8, "asymmetry": 0.02, "isotope": "2H", "quadrupole_coupling_size_MHz": 0.193, "highest_NQR_line_MHz": 0.146}, "H4": {"Vzz_1e21_V_per_m2": 2.81, "asymmetry": 0.03, "isotope": "2H", "quadrupole_coupling_size_MHz": 0.194, "highest_NQR_line_MHz": 0.147}, "H5": {"Vzz_1e21_V_per_m2": 2.77, "asymmetry": 0.04, "isotope": "2H", "quadrupole_coupling_size_MHz": 0.192, "highest_NQR_line_MHz": 0.146}, "H6": {"Vzz_1e21_V_per_m2": 2.63, "asymmetry": 0.07, "isotope": "2H", "quadrupole_coupling_size_MHz": 0.181, "highest_NQR_line_MHz": 0.139}, "H7": {"Vzz_1e21_V_per_m2": 2.72, "asymmetry": 0.06, "isotope": "2H", "quadrupole_coupling_size_MHz": 0.188, "highest_NQR_line_MHz": 0.144}, "H8": {"Vzz_1e21_V_per_m2": 2.8, "asymmetry": 0.05, "isotope": "2H", "quadrupole_coupling_size_MHz": 0.193, "highest_NQR_line_MHz": 0.147}, "O1": {"Vzz_1e21_V_per_m2": 14.9, "asymmetry": 0.45, "isotope": "17O", "quadrupole_coupling_size_MHz": 9.24, "highest_NQR_line_MHz": 2.67}, "O2": {"Vzz_1e21_V_per_m2": -14.7, "asymmetry": 0.09, "isotope": "17O", "quadrupole_coupling_size_MHz": 9.09, "highest_NQR_line_MHz": 2.72}, "N": {"Vzz_1e21_V_per_m2": -7.76, "asymmetry": 0.25, "isotope": "14N", "quadrupole_coupling_size_MHz": 3.83, "highest_NQR_line_MHz": 3.11}, "S": {"Vzz_1e21_V_per_m2": 16.7, "asymmetry": 0.44, "isotope": "33S", "quadrupole_coupling_size_MHz": 28.1, "highest_NQR_line_MHz": 14.5}, "I": {"Vzz_1e21_V_per_m2": 127, "asymmetry": 0.08, "Vzz_axis": "towards a neighbouring C", "isotope": "127I", "quadrupole_coupling_size_MHz": 2108, "highest_NQR_line_MHz": 632}}}, "structure": {"cell": {"a": 4.176, "b": 9.198, "c": 13.615, "alpha": 87.54, "beta": 82.3, "gamma": 86.71}, "sites": [["C", "2i", 0.0891, 0.1809, 0.068], ["C", "2i", 0.0492, 0.6923, 0.9889], ["C", "2i", 0.149, 0.281, 0.5676], ["C", "2i", 0.3018, 0.2442, 0.6523], ["C", "2i", 0.301, 0.65, 0.134], ["C", "2i", 0.3464, 0.1012, 0.6876], ["C", "2i", 0.4034, 0.5089, 0.6875], ["C", "2i", 0.4195, 0.3492, 0.711], ["C", "2i", 0.4512, 0.7186, 0.2097], ["H", "2i", 0.1352, 0.3815, 0.9794], ["H", "2i", 0.0984, 0.892, 0.9008], ["H", "2i", 0.1992, 0.2226, 0.1288], ["H", "2i", 0.2747, 0.1182, 0.0209], ["H", "2i", 0.2549, 0.5661, 0.7477], ["H", "2i", 0.2373, 0.6288, 0.9431], ["H", "2i", 0.3008, 0.5331, 0.6188], ["H", "2i", 0.3565, 0.4476, 0.3197], ["O", "2i", 0.1948, 0.7498, 0.0694], ["O", "2i", 0.2759, 0.5194, 0.1298], ["N", "2i", 0.0179, 0.3104, 0.4991], ["S", "2i", 0.4738, 0.9057, 0.2077], ["I", "2i", 0.2208, 0.9154, 0.6259]], "relaxed_in": "r²SCAN+rVV10", "starting_structure": "a measured one from the Crystallography Open Database"}, "ground_state": {"method": "r²SCAN+rVV10", "program": "dft", "energy_above_hull_meV_per_atom": 296, "magnetic_order": "none"}, "notes_on_the_results": {"notes": ["By Löwdin's projections, I's p orbital along the axis of Vzz holds 0.99 electrons, and the two across it 1.92 each on average. These counts move charge from anions to cations, so they compare only between sites with like neighbours, and to about 0.03 electron. In our tests such counts followed large changes of a gradient, but not always those of about 10%.", "Where the asymmetry is near 1, Vzz's sign and axis say little.", "The remaining notes are on the crystal's structure and ground state.", "Its volume ends 7% smaller than in the measured structure from which it began. The calculation leaves out thermal and zero-point expansion."]}, "run_times": {"this_property": ["r²SCAN+rVV10 single point with electric field gradients (44 atoms, 80 k-points): 22 s on 16 vCPUs (AMD EPYC).", "r²SCAN+rVV10 single point (44 atoms, 80 k-points): 26 s on 16 vCPUs (AMD EPYC).", "Together these used 13 vCPU-minutes."]}}